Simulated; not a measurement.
{"formula": "Tl3Bi2TiTe6", "space_group": "C2/m", "property": "relaxed structure and formation energy", "method": {"name": "r²SCAN+rVV10", "program": "dft"}, "notes": ["A learned potential took the relaxation's first steps, and DFT finished it. No distortion of lower symmetry was looked for, except any that an order of spins or orbitals brings, so the crystal may be unstable against one.", "The values with spin–orbit coupling rest on a further run, with no atom moved and the spins started along c. All the others leave it out. In our tests on four compounds of Pb, formation energies lay 0.12 eV per atom below measured enthalpies on average without the coupling, and 0.03 below with it.", "The hull is built from a list of measured and predicted phases of these elements, in the same method. Most of those were relaxed by a learned potential and then loosely by DFT, which in a few left the potential's cell as it was.", "In our tests the cohesive energies of 22 transition metals missed by 0.4 eV per atom on average, and a compound carries its elements' errors in proportion.", "Without spin–orbit coupling, which lowers free atoms of Tl, Pb, Bi and Po, the cohesive energy is too high.", "A label such as Tl1 counts that element's sites, in the structure's order.", "Our list of phases has no other structure of this formula, so none was compared.", "Without spin–orbit coupling, the gap in r²SCAN+rVV10 of a compound of Pb, Bi or Po can be far wider than the real one, as it is in PbTe and Bi₂Te₃.", "r²SCAN+rVV10 can choose the wrong magnetic order, or give one to a crystal that really has none."], "caution": "Some of these results are doubtful; see the notes after them.", "values": {"formation_energy_eV_per_atom": -0.438, "energy_above_hull_meV_per_atom": 23, "cohesive_energy_eV_per_atom": 3.11, "band_gap_eV": 0.08, "gap_is_direct": false, "least_direct_gap_eV": 0.18, "density_g_per_cm3": 7.73, "volume_Å3_per_atom": 33.02, "magnetic_order": "ferromagnetic", "kind_of_order_is_decided_in_this_method": false, "net_moment_μB_per_formula_unit": 1.0, "formation_energy_with_spin_orbit_eV_per_atom": -0.372, "band_gap_with_spin_orbit_eV": 0.0, "dimensions_of_bonding": 3, "is_polar": false, "nearest_neighbours_Å": {"Ti–Te": 2.88, "Bi–Te": 3.12, "Tl–Te": 3.34}, "neighbours": {"Tl1": "6 Te (4 at 3.34 and 2 at 3.53 Å) [TlTe₆ octahedron, angles 75 to 105°]", "Tl2": "6 Te (2 at 3.35, 2 at 3.39 and 2 at 3.48 Å) [TlTe₆ octahedron, angles 75 to 102°]", "Bi": "6 Te (2 at 3.12, 2 at 3.13 and 2 at 3.14 Å) [BiTe₆ octahedron, angles 81 to 95°]", "Ti": "6 Te (4 at 2.88 and 2 at 2.91 Å) [TiTe₆ octahedron]", "Te1": "1 Ti at 2.91 Å, 2 Bi at 3.12 Å and 3 Tl (2 at 3.39 and 1 at 3.53 Å)", "Te2": "1 Ti at 2.88 Å, 2 Bi at 3.13 and 3.14 Å and 3 Tl (1 at 3.34, 1 at 3.35 and 1 at 3.48 Å)"}, "lowest_mixture_of_other_formulas": [{"formula": "TlBiTe2", "space_group": "R-3m", "share_of_atoms": 0.5, "formation_energy_eV_per_atom": -0.345, "structure_is_from": "the Materials Project"}, {"formula": "TiTe2", "space_group": "P-3m1", "share_of_atoms": 0.25, "formation_energy_eV_per_atom": -0.83, "structure_is_from": "the Materials Project"}, {"formula": "Tl9BiTe6", "space_group": "I4/m", "share_of_atoms": 0.222, "formation_energy_eV_per_atom": -0.361, "structure_is_from": "the Materials Project"}, {"formula": "Bi", "share_of_atoms": 0.028}], "energy_above_that_mixture_meV_per_atom": 23}, "structure": {"cell": {"a": 7.659, "b": 13.169, "c": 8.257, "beta": 107.9}, "sites": [["Tl", "2a", 0, 0, 0], ["Tl", "4g", 0, 0.3249, 0], ["Bi", "4h", 0, 0.1645, 0.5], ["Ti", "2d", 0, 0.5, 0.5], ["Te", "4i", 0.2636, 0, 0.7166], ["Te", "8j", 0.2241, 0.3457, 0.7111]], "relaxed_in": "r²SCAN+rVV10", "before_relaxation": {"source": "a calculated one from the Alexandria database", "space_group": "C2/m", "cell": {"a": 7.726, "b": 13.369, "c": 8.346, "beta": 107.95}, "sites": [["Tl", "2a", 0, 0, 0], ["Tl", "4g", 0, 0.3252, 0], ["Bi", "4h", 0, 0.1653, 0.5], ["Ti", "2d", 0, 0.5, 0.5], ["Te", "4i", 0.266, 0, 0.7111], ["Te", "8j", 0.2213, 0.3472, 0.7073]]}}, "notes_on_the_results": {"notes": ["Another state ties with parallel spins, which are shown by convention.", "Through its 6 Te, each Tl shares edges with 6 Tl, 4 Bi and 2 Ti, and corners with 4 Bi and 2 Ti. Through its 6 Te, Bi shares edges with 6 Tl, 3 Bi and 3 Ti, and corners with 6 Tl. Through its 6 Te, Ti shares edges with 6 Tl and 6 Bi, and corners with 6 Tl.", "The formation energy is relative to hcp Tl, rhombohedral Bi, ω-Ti (lower in r²SCAN+rVV10 than its usual form) and trigonal Te.", "The magnetic order is undecided, since the lowest states are too close to rank with confidence.", "The band gap is indirect, from a point near k = (0, 0.3, 0) to the zone-boundary point k = (0.5, 0.5, −0.5). Both edges of the gap belong to the majority spin. The least direct gap within one spin lies at a point near k = (0, 0.37, 0). Here k is in the reciprocal axes of the conventional cell.", "With spin–orbit coupling it has no gap, as the valence and conduction bands, of both spins together, overlap by at least 0.09 eV."], "on_the_method": {"known_error": "On compounds with a large volume per atom in our tests, it missed measured formation enthalpies by 0.06 eV per atom and volumes by 1.7% on average. Its competing phases and elements may have used any of our builds. Put on one zero, their energies agreed within 0.13 meV per atom in nine of ten, but about one magnetic run in fifty ended in another state."}}, "run_times": {"relaxation_and_ground_state": ["The learned potential PET-MAD, first guess at the structure, which DFT may not use (12 atoms): 17 s on 4 vCPUs (AMD EPYC).", "r²SCAN+rVV10 single point (12 atoms, 3×3×3 k-mesh, spin-polarised): 59 s on 4 vCPUs (Intel Xeon).", "r²SCAN+rVV10 single point, 13 runs: from 8 s (12 atoms, 5×5×5 k-mesh, light settings) to 63 s (24 atoms, 90 k-points, spin-polarised, light settings) on 16 vCPUs (Intel Xeon), summing to 9.4 min.", "r²SCAN+rVV10 relaxation, 5 runs (spin-polarised): from 60 s (12 atoms, 48 k-points, 7 steps) to 2.3 min (24 atoms, 147 k-points, 2 steps) on 16 vCPUs (Intel Xeon), summing to 7.0 min.", "r²SCAN+rVV10 single point with band energies, 3 runs (12 atoms, spin-polarised): from 35 s (84 k-points, bands at 16 k-points) to 2.3 min (294 k-points, bands at 63 k-points) on 16 vCPUs (Intel Xeon), summing to 4.7 min.", "r²SCAN+rVV10+SOC single point with band energies (12 atoms, 84 k-points, bands at 16 k-points): 2.5 min on 16 vCPUs (Intel Xeon).", "Together these used 6.4 vCPU-hours."]}}